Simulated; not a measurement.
{"material": "amorphous SiO₂/largely crystalline HfO₂ with an oxide layer of 75% Tc and 25% B", "family": "dipole layers between amorphous silica and largely crystalline hafnia", "design": {"dopant": "B", "codopant": "Tc", "share": 75}, "added_cations_1e14_per_cm2": {"B": 1.81, "Tc": 5.44}, "method": "Learned potentials made this structure. NEP89 quenched the two films, and PET-MAD relaxed them, and then, with every mass set to 25 u, melted the middle of the stack at 5000 K, held it at 3200 K for 4.5 ps, cooled it to 1400 K in 9 ps and then to 100 K, and relaxed it. r²SCAN at 500 eV (PAW, Γ point, dipole correction) then relaxed it for up to 12 steps, towards 0.12 eV/Å. Atoms tagged 0 stayed where the potentials put them, and those tagged 2 moved as one body. The undoped stacks' and crystalline oxides' values were calculated beforehand in the DFT code, with the same PAW files. A threshold shift is the vacuum step of a blank, which is the same stack with a layer of HfO₂, less this stack's. In trials with Tc alone, no chain of bonds joined the silica to the hafnia in 8 of 11 cells. The shift of such a cell is that of two separate faces with the oxide between them, and not of a bonded gate stack.", "check_against_measurements": "This method missed its check: for six elements, differences between mean shifts were 0.32 V off, where 0.25 was allowed and predicting no change gives 0.44. That supports a large change's direction, and not its size. The other quantities are unchecked. No measured shift was compared for B. No measured shift was compared for Tc.", "limits": "There is no silicon channel, gate metal or fixed charge, and the layer was put at the interface by hand. The potentials have no explicit long-range electrostatics. PET-MAD's energies favour large dipoles more than r²SCAN's do, so it probably exaggerates differences between layers. The slab's free faces can set its gap. The melt's height is fixed by an assumed volume for each oxide, which the added thickness mostly repeats.", "note": "This is one small glass. Its step scatters from glass to glass by 0.6 to 1.2 V, depending on the layer, so only the mean of many is a prediction. A state's shares are as the DFT code divides it among the atoms, and another division would give other shares.", "zero_of_the_shifts": "The blank only adds HfO₂ to HfO₂, which should shift nothing, yet its vacuum step lies 0.26 ± 0.05 V from that of the stack with no layer, for an unknown cause. So the zero of these shifts is unsure by about that much, and those from the blank were mostly more negative than the measured ones.", "r2SCAN": {"vacuum_step_hafnia_less_silica_eV": -1.203, "slab_gap_eV": 1.584, "highest_filled_state_shares": {"Si": 0.0, "O": 0.94, "Hf": 0.06, "B": 0.0, "Tc": 0.0}, "lowest_empty_state_shares": {"Si": 0.0, "O": 0.49, "Hf": 0.02, "B": 0.0, "Tc": 0.48}, "threshold_shift_V": -0.337, "largest_force_left_eV_per_angstrom": 0.077, "dopants": {"B": {"effective_coordination_number": 2.99, "oxygen_bond_angstrom": 1.369, "share_of_its_oxygens_on_Si": 0.0, "share_of_its_oxygens_on_Hf": 1.0}, "Tc": {"effective_coordination_number": 3.91, "oxygen_bond_angstrom": 1.71, "share_of_its_oxygens_on_Si": 0.04, "share_of_its_oxygens_on_Hf": 0.46}}, "Si_O_Si_bridges": 47, "oxygens_on_one_Si": 2, "O_O_bonds": 0}, "structure_from_the_learned_potentials": {"cell_angstrom": [10.5, 10.5, 32.0], "elements": "Si O Si O O O O Si Si Si O Si Si O O O O O Si O O O Si Si O O Si O O Si Si O Si O O O O O Si O O Si O O O O O Si Si O O O O Si Si O O O O O O Si Si O O O O Si O Si O O O Hf Hf O Hf Hf O Hf Hf O O O O O O O O O Hf Hf Hf O O O O O O O Hf Hf Hf Hf O O O O Hf O O O Hf O O Hf O O O O O Hf O O O O O Hf O O O O Hf O Hf Hf Hf Hf O O O O O Hf O O O O B O Tc O O O O Tc O O Tc O O O Tc O Tc O O O Tc O O O O O B O", "tags": "11111001000011011001110101010110000100111000010100101100000111001011101122211121121121111122211112121112121211111212221211212212111211111211122111111111111111111111111111111111", "positions_angstrom": [[6.367, 6.773, 9.825], [1.598, 9.027, 18.546], [1.755, 4.454, 10.783], [3.448, 1.386, 12.289], [7.246, 0.274, 10.047], [4.228, 0.771, 6.188], [3.615, 0.023, 8.543], [10.041, 6.155, 10.258], [8.544, 1.323, 6.304], [1.654, 8.799, 6.809], [7.317, 7.693, 6.286], [6.32, 3.353, 6.341], [7.746, 4.43, 11.068], [7.197, 3.204, 10.174], [10.498, 6.438, 8.73], [6.795, 5.764, 11.048], [9.124, 4.827, 10.357], [3.289, 8.769, 6.64], [4.272, 9.977, 7.158], [6.639, 8.322, 10.006], [0.769, 0.94, 12.402], [5.549, 7.445, 20.551], [1.027, 1.058, 6.02], [5.831, 2.992, 9.354], [3.034, 5.487, 8.206], [4.907, 1.987, 10.209], [7.544, 6.204, 6.928], [9.25, 7.388, 10.929], [8.376, 9.32, 8.169], [4.921, 1.227, 11.652], [7.612, 2.206, 12.962], [3.107, 3.1, 7.315], [0.102, 6.146, 7.15], [7.594, 2.522, 5.756], [7.888, 10.376, 5.889], [8.681, 1.223, 12.281], [9.104, 5.886, 6.621], [1.35, 9.315, 8.35], [1.99, 1.636, 11.64], [9.782, 0.193, 10.15], [0.841, 5.74, 11.124], [2.081, 4.222, 7.85], [1.308, 1.248, 7.625], [0.946, 4.78, 6.842], [2.177, 1.953, 5.242], [1.629, 3.204, 11.764], [8.712, 1.345, 7.949], [6.64, 9.568, 10.982], [7.343, 9.203, 6.889], [6.665, 4.953, 6.348], [10.327, 5.304, 15.954], [1.139, 9.95, 5.762], [5.228, 10.145, 11.486], [3.997, 5.477, 9.486], [8.544, 0.18, 9.073], [5.803, 9.532, 7.28], [6.145, 2.661, 7.819], [0.892, 7.412, 6.5], [7.179, 6.339, 8.507], [7.917, 3.76, 12.554], [1.429, 3.838, 9.292], [9.923, 0.303, 11.794], [2.012, 0.276, 8.737], [4.918, 3.121, 5.504], [3.261, 5.025, 10.838], [10.025, 1.533, 5.66], [1.927, 0.985, 10.159], [8.912, 8.155, 12.338], [5.154, 4.421, 9.212], [3.613, 2.255, 6.015], [4.758, 6.862, 9.649], [7.518, 9.018, 12.228], [1.982, 9.658, 24.909], [8.988, 7.986, 26.04], [0.249, 5.55, 24.431], [0.236, 6.297, 22.561], [9.051, 2.64, 23.823], [9.129, 2.154, 19.658], [8.998, 4.56, 24.937], [0.236, 7.547, 19.205], [5.512, 6.292, 19.002], [7.239, 6.741, 26.168], [3.467, 6.869, 15.845], [7.172, 1.1, 23.622], [5.486, 1.594, 25.614], [9.989, 8.686, 20.617], [5.601, 2.174, 21.873], [1.842, 3.762, 20.316], [9.265, 6.378, 20.187], [3.754, 3.62, 23.489], [3.729, 0.259, 25.447], [7.23, 0.258, 25.458], [5.486, 7.995, 26.033], [3.753, 8.822, 22.58], [8.941, 1.811, 21.954], [8.839, 4.048, 20.636], [5.002, 4.686, 20.501], [3.741, 9.181, 26.75], [9.81, 0.15, 15.244], [8.989, 1.59, 25.63], [10.388, 10.493, 21.68], [3.621, 0.234, 21.719], [5.763, 8.141, 22.313], [3.749, 5.553, 24.43], [1.797, 7.041, 20.544], [1.988, 1.594, 25.612], [7.633, 9.094, 22.25], [1.977, 7.087, 24.233], [7.17, 0.61, 21.542], [3.815, 1.048, 23.604], [5.509, 4.956, 17.25], [3.401, 6.103, 22.45], [1.997, 2.68, 23.865], [5.499, 4.567, 24.927], [3.445, 0.521, 19.554], [0.228, 0.256, 25.457], [5.479, 7.086, 24.227], [3.738, 6.739, 26.17], [7.286, 6.371, 22.479], [0.234, 9.176, 26.758], [7.773, 3.438, 16.676], [9.509, 7.231, 15.57], [7.228, 9.179, 26.758], [6.246, 0.056, 16.744], [1.998, 4.564, 24.928], [0.239, 6.735, 26.176], [7.228, 3.717, 23.173], [7.254, 5.551, 24.429], [0.268, 3.612, 23.403], [0.555, 1.709, 20.372], [10.362, 2.687, 15.702], [5.488, 9.659, 24.898], [6.652, 3.762, 21.06], [6.032, 7.84, 17.669], [3.02, 5.361, 20.597], [9.107, 7.497, 22.17], [5.474, 2.66, 23.882], [1.985, 7.99, 26.038], [8.074, 8.762, 15.813], [5.459, 8.622, 14.988], [0.26, 1.065, 23.582], [8.991, 7.083, 24.232], [8.982, 9.654, 24.912], [1.862, 7.92, 22.367], [3.577, 10.057, 16.902], [8.872, 1.259, 17.533], [2.164, 5.528, 13.844], [9.799, 7.638, 17.495], [8.538, 5.252, 20.024], [7.119, 2.173, 19.92], [0.648, 4.443, 17.248], [10.13, 3.432, 18.245], [0.873, 7.785, 15.061], [1.025, 5.722, 18.332], [7.669, 6.08, 15.809], [2.535, 10.447, 18.159], [7.295, 5.22, 19.44], [3.615, 6.104, 18.88], [6.411, 8.938, 16.321], [6.08, 1.841, 12.618], [5.986, 4.128, 14.655], [10.005, 9.34, 12.447], [6.726, 4.638, 16.07], [2.114, 3.792, 16.799], [9.13, 1.55, 15.84], [1.809, 9.887, 21.423], [8.785, 0.248, 20.218], [8.968, 7.212, 13.611], [2.443, 7.054, 14.506], [2.339, 2.023, 21.845], [5.482, 10.063, 21.313], [3.169, 8.045, 13.356], [0.053, 8.875, 22.946], [1.478, 1.136, 17.611], [1.581, 2.536, 20.81], [7.826, 1.934, 14.586]]}, "structure_after_r2SCAN": {"cell_angstrom": [10.5, 10.5, 32.0], "elements": "Si O Si O O O O Si Si Si O Si Si O O O O O Si O O O Si Si O O Si O O Si Si O Si O O O O O Si O O Si O O O O O Si Si O O O O Si Si O O O O O O Si Si O O O O Si O Si O O O Hf Hf O Hf Hf O Hf Hf O O O O O O O O O Hf Hf Hf O O O O O O O Hf Hf Hf Hf O O O O Hf O O O Hf O O Hf O O O O O Hf O O O O O Hf O O O O Hf O Hf Hf Hf Hf O O O O O Hf O O O O B O Tc O O O O Tc O O Tc O O O Tc O Tc O O O Tc O O O O O B O", "tags": "11111001000011011001110101010110000100111000010100101100000111001011101122211121121121111122211112121112121211111212221211212212111211111211122111111111111111111111111111111111", "positions_angstrom": [[6.342, 6.804, 9.799], [1.082, 9.78, 18.489], [1.74, 4.464, 10.771], [3.408, 1.417, 12.283], [7.211, 0.313, 9.998], [4.228, 0.771, 6.188], [3.615, 0.023, 8.543], [10.039, 6.186, 10.259], [8.544, 1.323, 6.304], [1.654, 8.799, 6.809], [7.317, 7.693, 6.286], [6.32, 3.353, 6.341], [7.716, 4.485, 11.064], [7.184, 3.242, 10.18], [10.498, 6.438, 8.73], [6.774, 5.82, 11.04], [9.107, 4.871, 10.377], [3.289, 8.769, 6.64], [4.272, 9.977, 7.158], [6.595, 8.359, 9.947], [0.725, 0.975, 12.409], [5.14, 8.122, 20.386], [1.027, 1.058, 6.02], [5.827, 3.016, 9.348], [3.034, 5.487, 8.206], [4.879, 2.029, 10.196], [7.544, 6.204, 6.928], [9.262, 7.441, 10.91], [8.376, 9.32, 8.169], [4.871, 1.26, 11.631], [7.536, 2.284, 12.951], [3.107, 3.1, 7.315], [0.102, 6.146, 7.15], [7.594, 2.522, 5.756], [7.888, 10.376, 5.889], [8.635, 1.28, 12.351], [9.104, 5.886, 6.621], [1.35, 9.315, 8.35], [1.948, 1.65, 11.634], [9.736, 0.215, 10.192], [0.841, 5.759, 11.109], [2.081, 4.222, 7.85], [1.308, 1.248, 7.625], [0.946, 4.78, 6.842], [2.177, 1.953, 5.242], [1.594, 3.22, 11.755], [8.712, 1.345, 7.949], [6.585, 9.61, 10.914], [7.343, 9.203, 6.889], [6.665, 4.953, 6.348], [9.955, 5.807, 15.953], [1.139, 9.95, 5.762], [5.181, 10.184, 11.44], [3.991, 5.483, 9.485], [8.544, 0.18, 9.073], [5.803, 9.532, 7.28], [6.145, 2.661, 7.819], [0.892, 7.412, 6.5], [7.179, 6.339, 8.507], [7.853, 3.829, 12.557], [1.421, 3.839, 9.285], [9.864, 0.351, 11.832], [2.012, 0.276, 8.737], [4.918, 3.121, 5.504], [3.255, 5.014, 10.829], [10.025, 1.533, 5.66], [1.903, 0.985, 10.16], [8.846, 8.206, 12.294], [5.163, 4.45, 9.197], [3.613, 2.255, 6.015], [4.732, 6.879, 9.64], [7.463, 9.071, 12.155], [1.53, 10.339, 24.832], [8.536, 8.668, 25.962], [-0.203, 6.231, 24.354], [-0.204, 6.982, 22.482], [8.597, 3.328, 23.753], [8.698, 2.813, 19.645], [8.546, 5.242, 24.86], [-0.211, 8.218, 19.168], [5.092, 6.917, 18.868], [6.787, 7.423, 26.09], [3.268, 7.509, 15.64], [6.726, 1.784, 23.547], [5.035, 2.275, 25.536], [9.565, 9.355, 20.574], [5.153, 2.849, 21.799], [1.437, 4.421, 20.219], [8.832, 7.048, 20.138], [3.304, 4.304, 23.422], [3.278, 0.94, 25.369], [6.779, 0.939, 25.381], [5.034, 8.676, 25.956], [3.32, 9.49, 22.515], [8.492, 2.505, 21.882], [8.413, 4.72, 20.575], [4.569, 5.36, 20.401], [3.289, 9.862, 26.672], [9.783, 0.551, 15.425], [8.537, 2.272, 25.552], [9.968, 11.169, 21.639], [3.188, 0.9, 21.676], [5.308, 8.782, 22.186], [3.297, 6.234, 24.352], [1.376, 7.727, 20.455], [1.536, 2.276, 25.534], [7.17, 9.758, 22.186], [1.526, 7.769, 24.156], [6.72, 1.266, 21.484], [3.37, 1.737, 23.536], [5.176, 5.429, 17.19], [2.974, 6.784, 22.351], [1.546, 3.365, 23.797], [5.047, 5.248, 24.849], [3.016, 1.185, 19.51], [-0.224, 0.938, 25.379], [5.027, 7.768, 24.15], [3.287, 7.421, 26.093], [6.825, 7.042, 22.389], [-0.218, 9.858, 26.681], [7.468, 3.915, 16.58], [9.154, 7.746, 15.535], [6.776, 9.86, 26.681], [6.099, 0.607, 16.83], [1.546, 5.246, 24.851], [-0.213, 7.417, 26.099], [6.775, 4.402, 23.1], [6.802, 6.232, 24.352], [-0.186, 4.296, 23.332], [0.14, 2.368, 20.305], [10.094, 3.188, 15.647], [5.036, 10.34, 24.82], [6.208, 4.426, 20.98], [5.683, 8.364, 17.409], [2.594, 6.04, 20.501], [8.651, 8.179, 22.106], [5.02, 3.341, 23.814], [1.533, 8.671, 25.961], [7.681, 9.273, 15.493], [5.011, 9.534, 14.895], [-0.187, 1.756, 23.508], [8.54, 7.764, 24.154], [8.53, 10.335, 24.835], [1.415, 8.597, 22.292], [3.337, 10.469, 17.005], [8.622, 1.79, 17.548], [1.788, 6.028, 13.883], [9.334, 8.199, 17.453], [8.106, 5.922, 19.971], [6.687, 2.841, 19.851], [0.308, 5.051, 17.271], [9.79, 4.003, 18.214], [0.562, 8.277, 15.14], [0.618, 6.372, 18.314], [7.322, 6.575, 15.791], [2.2, 11.06, 18.089], [6.876, 5.883, 19.369], [3.195, 6.767, 18.77], [6.082, 9.562, 16.173], [6.02, 1.88, 12.604], [5.709, 4.606, 14.576], [9.928, 9.391, 12.494], [6.402, 5.114, 16.012], [1.788, 4.443, 16.814], [8.985, 1.947, 15.866], [1.378, 10.56, 21.371], [8.358, 0.908, 20.197], [8.82, 7.288, 13.583], [2.088, 7.592, 14.43], [1.911, 2.704, 21.78], [5.035, 10.721, 21.234], [2.633, 8.55, 13.159], [-0.396, 9.56, 22.898], [1.331, 1.793, 17.355], [1.166, 3.2, 20.732], [7.661, 2.127, 14.609]]}, "run_times": ["melt and quench of 2 cells with the learned potential PET-MAD, 64 runs (176 atoms): 3,810 to 7,221 s each on 4 vCPUs (AMD EPYC).", "r²SCAN relaxation, 127 runs (176 atoms): 197 to 989 s each on 16 vCPUs (AMD EPYC, Intel Xeon).", "HSE06 single point, 3 runs (176 atoms): 1,290 to 1,454 s each on 16 vCPUs (AMD EPYC, Intel Xeon)."]}